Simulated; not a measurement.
{"series": "Core levels after adsorption of EtSH on the bare (110) faces of zinc-blende semiconductors", "what_changes": "the compound", "about": "These values are gathered from the members' own records, and the series may have further members that aren't given here. A pair of members is compared in the methods that have both. The methods disagree on it if two put it in opposite orders, each by more than any stated margin, and it's otherwise too close to tell if one is within that margin. Signs are counted likewise. A percentage is null where the mean size is within the margin. Agreement between methods doesn't show that they're right.", "quantities": [{"quantity": "S 2p3/2 binding energy from the clean face's vacuum level, in eV", "methods_and_checks": ["Plane-wave PAW DFT in VASP 6.6.1, as the difference of total energies with and without a core hole, corrected on a surface for the hole's periodic images. Each functional takes the same structure, which r²SCAN+rVV10 in our DFT code relaxed, mostly from a learned potential's proposal. Each element's binding energies are tied to one measured line, so the functionals' agreement on their size shows little, and it's their changes between members that test them. The runs have a frozen core, and on our test molecules r²SCAN's 2p shifts of Al, Si, P and S were on average 6 to 7% larger than all-electron PySCF's, by up to 0.6 eV, and some metals' were off by as large a share or more. A small shift whose initial- and final-state parts nearly cancel can be off by a larger one. A member with unlike atoms of an element gives the sort that its note names. Unless the quantity names an element, that atom can be of another element from one member to the next, as the one that binds comes first. Outside metals each face has its own zero, its vacuum level, so a change of binding energy between faces includes that of their potentials, and spectra wouldn't show it as it stands. Members can differ in their site and coverage, and their own records have the known errors."], "members": [{"member": "bare GaAs(110)", "note": "2p3/2 of S in EtSH, bonded to H and C, and to Ga of the surface; its sort is unchecked against measurements", "r²SCAN": 168.55, "HSE06": 168.6, "PBEsol": 168.5}, {"member": "bare InP(110)", "note": "2p3/2 of S in EtSH, bonded to H and C, and to In of the surface; its sort is unchecked against measurements", "r²SCAN": 168.67, "HSE06": 168.69, "PBEsol": 168.6}, {"member": "bare In₀.₅Ga₀.₅As(110)", "note": "2p3/2 of S in EtSH, bonded to H and C, and to Ga of the surface; its sort is unchecked against measurements", "r²SCAN": 168.47, "HSE06": 168.52, "PBEsol": 168.41}, {"member": "bare zinc-blende ZnS(110)", "note": "2p3/2 of S in EtSH, bonded to H and C, and to Zn of the surface; its sort is unchecked against measurements", "r²SCAN": 169.15, "HSE06": 169.17, "PBEsol": 169.1}], "agreement": {"margin": 0.1, "all methods": {"on_each_member's_sign": {"agree": 4, "disagree": 0}, "on_each_pair's_order": {"agree": 4, "disagree": 0, "too_close_to_tell": 2}}, "HSE06 against r²SCAN": {"on_each_member's_sign": {"agree": 4, "disagree": 0}, "on_each_pair's_order": {"agree": 4, "disagree": 0, "too_close_to_tell": 2}, "mean_difference": 0.035, "mean_absolute_difference_as_percent_of_the_mean_size": 0.0, "mean_absolute_difference_in_changes_between_members_as_percent_of_their_mean_size": 5.6}, "PBEsol against r²SCAN": {"on_each_member's_sign": {"agree": 4, "disagree": 0}, "on_each_pair's_order": {"agree": 4, "disagree": 0, "too_close_to_tell": 2}, "mean_difference": -0.0575, "mean_absolute_difference_as_percent_of_the_mean_size": 0.0, "mean_absolute_difference_in_changes_between_members_as_percent_of_their_mean_size": 3.2}}}, {"quantity": "shift from free EtSH's S bonded to H and C, in eV", "methods_and_checks": ["Plane-wave PAW DFT in VASP 6.6.1, as the difference of total energies with and without a core hole, corrected on a surface for the hole's periodic images. Each functional takes the same structure, which r²SCAN+rVV10 in our DFT code relaxed, mostly from a learned potential's proposal. Each element's binding energies are tied to one measured line, so the functionals' agreement on their size shows little, and it's their changes between members that test them. The runs have a frozen core, and on our test molecules r²SCAN's 2p shifts of Al, Si, P and S were on average 6 to 7% larger than all-electron PySCF's, by up to 0.6 eV, and some metals' were off by as large a share or more. A small shift whose initial- and final-state parts nearly cancel can be off by a larger one. A member with unlike atoms of an element gives the sort that its note names. Unless the quantity names an element, that atom can be of another element from one member to the next, as the one that binds comes first. Outside metals each face has its own zero, its vacuum level, so a change of binding energy between faces includes that of their potentials, and spectra wouldn't show it as it stands. Members can differ in their site and coverage, and their own records have the known errors."], "members": [{"member": "bare GaAs(110)", "note": "2p3/2 of S in EtSH, bonded to H and C, and to Ga of the surface; counted from free EtSH's S bonded to H and C; its sort is unchecked against measurements", "r²SCAN": -0.62, "HSE06": -0.59, "PBEsol": -0.72}, {"member": "bare InP(110)", "note": "2p3/2 of S in EtSH, bonded to H and C, and to In of the surface; counted from free EtSH's S bonded to H and C; its sort is unchecked against measurements", "r²SCAN": -0.51, "HSE06": -0.5, "PBEsol": -0.62}, {"member": "bare In₀.₅Ga₀.₅As(110)", "note": "2p3/2 of S in EtSH, bonded to H and C, and to Ga of the surface; counted from free EtSH's S bonded to H and C; its sort is unchecked against measurements", "r²SCAN": -0.7, "HSE06": -0.67, "PBEsol": -0.81}, {"member": "bare zinc-blende ZnS(110)", "note": "2p3/2 of S in EtSH, bonded to H and C, and to Zn of the surface; counted from free EtSH's S bonded to H and C; its sort is unchecked against measurements", "r²SCAN": -0.02, "HSE06": -0.02, "PBEsol": -0.12}], "agreement": {"margin": 0.1, "all methods": {"on_each_member's_sign": {"agree": 3, "disagree": 0, "too_close_to_tell": 1}, "on_each_pair's_order": {"agree": 4, "disagree": 0, "too_close_to_tell": 2}}, "HSE06 against r²SCAN": {"on_each_member's_sign": {"agree": 3, "disagree": 0, "too_close_to_tell": 1}, "on_each_pair's_order": {"agree": 4, "disagree": 0, "too_close_to_tell": 2}, "mean_difference": 0.0175, "mean_absolute_difference_as_percent_of_the_mean_size": 3.8, "mean_absolute_difference_in_changes_between_members_as_percent_of_their_mean_size": 5.1}, "PBEsol against r²SCAN": {"on_each_member's_sign": {"agree": 3, "disagree": 0, "too_close_to_tell": 1}, "on_each_pair's_order": {"agree": 4, "disagree": 0, "too_close_to_tell": 2}, "mean_difference": -0.105, "mean_absolute_difference_as_percent_of_the_mean_size": 22.7, "mean_absolute_difference_in_changes_between_members_as_percent_of_their_mean_size": 1.9}}}, {"quantity": "C 1s binding energy from the clean face's vacuum level, in eV", "methods_and_checks": ["Plane-wave PAW DFT in VASP 6.6.1, as the difference of total energies with and without a core hole, corrected on a surface for the hole's periodic images. Each functional takes the same structure, which r²SCAN+rVV10 in our DFT code relaxed, mostly from a learned potential's proposal. Each element's binding energies are tied to one measured line, so the functionals' agreement on their size shows little, and it's their changes between members that test them. The runs have a frozen core, and on our test molecules r²SCAN's 2p shifts of Al, Si, P and S were on average 6 to 7% larger than all-electron PySCF's, by up to 0.6 eV, and some metals' were off by as large a share or more. A small shift whose initial- and final-state parts nearly cancel can be off by a larger one. A member with unlike atoms of an element gives the sort that its note names. Unless the quantity names an element, that atom can be of another element from one member to the next, as the one that binds comes first. Outside metals each face has its own zero, its vacuum level, so a change of binding energy between faces includes that of their potentials, and spectra wouldn't show it as it stands. Members can differ in their site and coverage, and their own records have the known errors."], "members": [{"member": "bare GaAs(110)", "note": "1s of C in EtSH, bonded to 2 H, C and S; its own record has a doubt; its sort is unchecked against measurements. Its energy was slow to settle, probably as electrons drifted into a level that the hole pulls down, so every functional's value may include some or all of that transfer.", "HSE06": 290.82, "PBEsol": 290.7}, {"member": "bare InP(110)", "note": "1s of C in EtSH, bonded to 2 H, C and S; its sort is unchecked against measurements", "r²SCAN": 290.76, "HSE06": 290.79, "PBEsol": 290.7}, {"member": "bare In₀.₅Ga₀.₅As(110)", "note": "1s of C in EtSH, bonded to 2 H, C and S; its sort is unchecked against measurements", "r²SCAN": 290.54, "HSE06": 290.57, "PBEsol": 290.47}, {"member": "bare zinc-blende ZnS(110)", "note": "1s of C in EtSH, bonded to 2 H, C and S; its sort is unchecked against measurements", "r²SCAN": 291.12, "HSE06": 291.15, "PBEsol": 291.07}]}, {"quantity": "shift from free EtSH's C bonded to 2 H, C and S, in eV", "methods_and_checks": ["Plane-wave PAW DFT in VASP 6.6.1, as the difference of total energies with and without a core hole, corrected on a surface for the hole's periodic images. Each functional takes the same structure, which r²SCAN+rVV10 in our DFT code relaxed, mostly from a learned potential's proposal. Each element's binding energies are tied to one measured line, so the functionals' agreement on their size shows little, and it's their changes between members that test them. The runs have a frozen core, and on our test molecules r²SCAN's 2p shifts of Al, Si, P and S were on average 6 to 7% larger than all-electron PySCF's, by up to 0.6 eV, and some metals' were off by as large a share or more. A small shift whose initial- and final-state parts nearly cancel can be off by a larger one. A member with unlike atoms of an element gives the sort that its note names. Unless the quantity names an element, that atom can be of another element from one member to the next, as the one that binds comes first. Outside metals each face has its own zero, its vacuum level, so a change of binding energy between faces includes that of their potentials, and spectra wouldn't show it as it stands. Members can differ in their site and coverage, and their own records have the known errors."], "members": [{"member": "bare GaAs(110)", "note": "1s of C in EtSH, bonded to 2 H, C and S; counted from free EtSH's C bonded to 2 H, C and S; its own record has a doubt; its sort is unchecked against measurements. Its energy was slow to settle, probably as electrons drifted into a level that the hole pulls down, so every functional's value may include some or all of that transfer.", "HSE06": -0.73, "PBEsol": -0.88}, {"member": "bare InP(110)", "note": "1s of C in EtSH, bonded to 2 H, C and S; counted from free EtSH's C bonded to 2 H, C and S; its sort is unchecked against measurements", "r²SCAN": -0.78, "PBEsol": -0.88}, {"member": "bare In₀.₅Ga₀.₅As(110)", "note": "1s of C in EtSH, bonded to 2 H, C and S; counted from free EtSH's C bonded to 2 H, C and S; its sort is unchecked against measurements", "r²SCAN": -1.0, "HSE06": -0.98, "PBEsol": -1.11}, {"member": "bare zinc-blende ZnS(110)", "note": "1s of C in EtSH, bonded to 2 H, C and S; counted from free EtSH's C bonded to 2 H, C and S; its sort is unchecked against measurements", "r²SCAN": -0.42, "HSE06": -0.4, "PBEsol": -0.51}]}, {"quantity": "shift from free EtSH's C bonded to 3 H and C, in eV", "methods_and_checks": ["Plane-wave PAW DFT in VASP 6.6.1, as the difference of total energies with and without a core hole, corrected on a surface for the hole's periodic images. Each functional takes the same structure, which r²SCAN+rVV10 in our DFT code relaxed, mostly from a learned potential's proposal. Each element's binding energies are tied to one measured line, so the functionals' agreement on their size shows little, and it's their changes between members that test them. The runs have a frozen core, and on our test molecules r²SCAN's 2p shifts of Al, Si, P and S were on average 6 to 7% larger than all-electron PySCF's, by up to 0.6 eV, and some metals' were off by as large a share or more. A small shift whose initial- and final-state parts nearly cancel can be off by a larger one. A member with unlike atoms of an element gives the sort that its note names. Unless the quantity names an element, that atom can be of another element from one member to the next, as the one that binds comes first. Outside metals each face has its own zero, its vacuum level, so a change of binding energy between faces includes that of their potentials, and spectra wouldn't show it as it stands. Members can differ in their site and coverage, and their own records have the known errors."], "members": [{"member": "bare GaAs(110)", "note": "1s of C in EtSH, bonded to 3 H and C; counted from free EtSH's C bonded to 3 H and C; its sort is unchecked against measurements", "r²SCAN": -0.54, "HSE06": -0.55, "PBEsol": -0.62}, {"member": "bare InP(110)", "note": "1s of C in EtSH, bonded to 3 H and C; counted from free EtSH's C bonded to 3 H and C; its sort is unchecked against measurements", "r²SCAN": -0.62, "HSE06": -0.64, "PBEsol": -0.69}, {"member": "bare In₀.₅Ga₀.₅As(110)", "note": "1s of C in EtSH, bonded to 3 H and C; counted from free EtSH's C bonded to 3 H and C; its sort is unchecked against measurements", "r²SCAN": -0.69, "HSE06": -0.71}, {"member": "bare zinc-blende ZnS(110)", "note": "1s of C in EtSH, bonded to 3 H and C; counted from free EtSH's C bonded to 3 H and C; its sort is unchecked against measurements", "r²SCAN": -0.31, "HSE06": -0.32, "PBEsol": -0.38}]}, {"quantity": "shift from the substrate's own line, of a surface atom that the species has changed, in eV", "methods_and_checks": ["Plane-wave PAW DFT in VASP 6.6.1, as the difference of total energies with and without a core hole, corrected on a surface for the hole's periodic images. Each functional takes the same structure, which r²SCAN+rVV10 in our DFT code relaxed, mostly from a learned potential's proposal. Each element's binding energies are tied to one measured line, so the functionals' agreement on their size shows little, and it's their changes between members that test them. The runs have a frozen core, and on our test molecules r²SCAN's 2p shifts of Al, Si, P and S were on average 6 to 7% larger than all-electron PySCF's, by up to 0.6 eV, and some metals' were off by as large a share or more. A small shift whose initial- and final-state parts nearly cancel can be off by a larger one. A member with unlike atoms of an element gives the sort that its note names. Unless the quantity names an element, that atom can be of another element from one member to the next, as the one that binds comes first. Outside metals each face has its own zero, its vacuum level, so a change of binding energy between faces includes that of their potentials, and spectra wouldn't show it as it stands. Members can differ in their site and coverage, and their own records have the known errors."], "members": [{"member": "bare GaAs(110)", "note": "2p3/2 of surface Ga bonded to 3 As, and to S of the species; its sort is unchecked against measurements", "r²SCAN": 0.08, "HSE06": 0.1, "PBEsol": 0.08}, {"member": "bare InP(110)", "note": "3d5/2 of surface In bonded to 3 P, and to S of the species; its sort is unchecked against measurements", "r²SCAN": 0.08, "HSE06": 0.1, "PBEsol": 0.08}, {"member": "bare In₀.₅Ga₀.₅As(110)", "note": "2p3/2 of surface Ga bonded to 3 As, and to S of the species; its sort is unchecked against measurements", "r²SCAN": 0.06, "HSE06": 0.08, "PBEsol": 0.06}, {"member": "bare zinc-blende ZnS(110)", "note": "2p3/2 of surface Zn bonded to 3 S, and to S of the species; its sort is unchecked against measurements", "r²SCAN": -0.14, "HSE06": -0.13, "PBEsol": -0.1}], "agreement": {"margin": 0.1, "all methods": {"on_each_member's_sign": {"agree": 0, "disagree": 0, "too_close_to_tell": 4}, "on_each_pair's_order": {"agree": 3, "disagree": 0, "too_close_to_tell": 3}}, "HSE06 against r²SCAN": {"on_each_member's_sign": {"agree": 1, "disagree": 0, "too_close_to_tell": 3}, "on_each_pair's_order": {"agree": 3, "disagree": 0, "too_close_to_tell": 3}, "mean_difference": 0.0175, "mean_absolute_difference_as_percent_of_the_mean_size": null, "mean_absolute_difference_in_changes_between_members_as_percent_of_their_mean_size": 4.4}, "PBEsol against r²SCAN": {"on_each_member's_sign": {"agree": 0, "disagree": 0, "too_close_to_tell": 4}, "on_each_pair's_order": {"agree": 3, "disagree": 0, "too_close_to_tell": 3}, "mean_difference": 0.01, "mean_absolute_difference_as_percent_of_the_mean_size": null, "mean_absolute_difference_in_changes_between_members_as_percent_of_their_mean_size": 17.6}}}]}